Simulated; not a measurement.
{"material": "PdSn₄ on AlN(0001)", "family": "contacts to nitride semiconductors", "design": {"semiconductor": "AlN", "face": "(0001)", "contact": "PdSn4"}, "name": "PdSn₄ on AlN(0001)", "semiconductor": "AlN", "semiconductor_face": "(0001)", "contact": "PdSn4", "contact_structure": "relaxed from COD 1536196", "contact_space_group": "Ccce", "spin": "none, so any magnetic order is left out", "terminating_element": null, "segregated_element": null, "method": "Periodic cells of alternating semiconductor and contact, each with two interfaces and its own orientation of the contact, which takes the strain. The learned potential PET-MAD chose each cell's endings and arrangement. Our DFT code then relaxed all but the semiconductor's middle in r²SCAN (PAW, 480 eV). A barrier joins r²SCAN's Fermi level to the bulk's HSE06 band edges through the electrostatic potential in that middle, with spin–orbit coupling in the valence edge. It is the named face's, and the interface energy is the mean of that face's and the opposite one's. The interface energy is against the bulk semiconductor and the strained contact, whose strain energy is the learned potential's, at the chemical potentials given, which are in the middle of any range that is left free, and against the pure element for any added atoms. That with no reservoir has each cell at the potentials that favour it least, of those that the two crystals allow. A relaxation has settled once its forces are under 0.12 eV/Å and the next step promises under 0.03 eV, or once they are under 0.35 eV/Å and two steps have gained under 0.03 eV.", "check_against_measurements": {"summary": "This method failed its comparison with measurements on such contacts. Against published electron barriers of 13 contacts on GaN and AlN, it was 1.16 eV off (root mean square), though studies of n-type and p-type layers differ by more than that among themselves. Within one study, the difference between two contacts was 1.00 eV off, which is worse than the 0.42 eV of predicting none. AlGaN₂, BN, most compounds and interface energies are unchecked. That comparison came before the search was made to favour stoichiometric faces, and a rerun of most of its cases was still worse than predicting none. The calculated gaps of GaN and AlN are 3.15 and 5.61 eV, against a measured 3.43 (Liu et al., MRS Proceedings) and 6.02 (Physical Review B 82, 075208, 2010). So these values are this method's, and aren't known to be a real contact's.", "properties": {}}, "notes": ["with one cell, the barrier is that of the arrangement found, and another search could give a different one", "on this polar face the barrier is rough, as the potential's slope in the semiconductor's middle is followed in a straight line to the face", "every interface is clean and at 0 K; the search lets the outer 3 to 4 Å of each crystal mix, which for a reactive metal can take up most or all of the contact, as that may be only 11 Å thick", "the search is short and can miss the lowest arrangement, and the barriers have no image lowering or band bending", "the k-mesh is shifted to leave out the zone's centre, so states at a band's very edge aren't sampled; a negative barrier means that the Fermi level lies in the band, and its size is rough", "VASP supplied the band edges' small steps from the k-mesh to the true extrema, and the spin–orbit shift", "in choosing the cells, any more or less N than a stoichiometric face has was priced at whichever end of the semiconductor's range of chemical potentials favours it least", "the search could add or remove outer atoms, so the element that meets the contact needn't be the one that usually ends this face"], "electron_barrier_eV": 2.25, "hole_barrier_eV": 3.35, "hse06_band_gap_eV": 5.61, "interface_energy_J_per_m2": 1.6, "interface_energy_with_no_reservoir_J_per_m2": 1.94, "values_are": "means over the cells", "cells_without_a_result": 0, "barrier_standard_error_eV": 0.27, "barrier_standard_error_is": "from the 0.27 eV by which such a contact's cells usually scatter", "chemical_potentials_against_the_elements_eV": {"Al": -1.63, "N": -1.63, "Pd": -0.63, "Sn": -0.16}, "cells": [{"contact_face": "(001)", "contact_strains_percent": [-4.3, -6.9], "area_angstrom2": 33.4, "formula": "Al36N36Pd6Sn15", "electron_barrier_eV": 2.25, "hole_barrier_eV": 3.35, "interface_energy_J_per_m2": 1.6, "rough_electron_barrier_at_the_opposite_face_eV": 3.15, "k_mesh": [6, 6, 1], "largest_force_eV_per_angstrom": 0.025, "relaxation_settled": true, "thickest_mixed_layer_angstrom": 0.0, "contact_atoms": 21, "contact_atoms_over_3.6_angstrom_from_the_semiconductors": 13, "structure_from_the_learned_potential": {"lattice_angstrom": [[6.212, 0.0, 0.0], [-3.106, 5.38, 0.0], [-0.01, 1.929, 36.501]], "species": ["Pd", "Pd", "Sn", "Sn", "Sn", "N", "N", "N", "N", "Al", "Al", "Al", "Al", "N", "N", "N", "N", "Al", "Al", "Al", "Al", "N", "N", "N", "N", "Al", "Al", "Al", "Al", "N", "N", "N", "N", "Al", "Al", "Al", "Al", "N", "N", "N", "N", "Al", "Al", "Al", "Al", "N", "N", "N", "N", "Al", "Al", "Al", "Al", "N", "N", "N", "N", "Al", "Al", "Al", "Al", "N", "N", "N", "N", "Al", "Al", "Al", "Al", "N", "N", "N", "N", "Al", "Al", "Al", "Al", "Pd", "Pd", "Sn", "Sn", "Sn", "Sn", "Pd", "Sn", "Sn", "Sn", "Sn", "Pd", "Sn", "Sn", "Sn", "Sn"], "cartesian_positions_angstrom": [[1.51, 0.696, -14.32], [1.346, 2.98, -12.513], [-1.41, 2.581, -12.424], [3.184, 0.006, -12.398], [3.046, 5.148, -12.389], [1.544, 2.696, -10.249], [3.099, 0.011, -10.251], [3.112, 5.363, -10.249], [-1.545, 2.675, -10.238], [3.079, 1.816, -9.674], [0.029, 1.794, -9.668], [1.547, 4.455, -9.654], [-1.547, 4.468, -9.649], [3.105, 1.794, -7.774], [0.001, 1.785, -7.77], [-1.55, 4.48, -7.768], [1.551, 4.488, -7.766], [4.66, 2.682, -7.172], [1.552, 2.689, -7.174], [6.212, -0.002, -7.166], [3.106, 0.005, -7.166], [0.0, -0.002, -5.273], [-1.553, 2.688, -5.276], [3.105, 0.0, -5.273], [1.552, 2.689, -5.277], [1.552, 4.482, -4.678], [3.105, 1.794, -4.678], [-1.553, 4.481, -4.678], [0.0, 1.792, -4.679], [1.553, 4.483, -2.781], [3.106, 1.793, -2.781], [-1.553, 4.483, -2.781], [0.0, 1.793, -2.781], [0.0, 0.0, -2.193], [-1.553, 2.69, -2.193], [3.106, 0.0, -2.193], [1.553, 2.69, -2.193], [0.0, 0.0, -0.294], [-1.553, 2.69, -0.294], [3.106, 0.0, -0.294], [1.553, 2.69, -0.294], [1.553, 4.483, 0.294], [3.106, 1.793, 0.294], [-1.553, 4.483, 0.294], [0.0, 1.793, 0.294], [1.553, 4.483, 2.193], [3.106, 1.793, 2.193], [-1.553, 4.483, 2.193], [0.0, 1.793, 2.193], [0.0, 0.0, 2.781], [-1.553, 2.69, 2.781], [3.106, 0.0, 2.781], [1.553, 2.69, 2.781], [0.0, 0.002, 4.699], [-1.553, 2.689, 4.693], [3.106, 0.002, 4.698], [1.553, 2.688, 4.694], [1.552, 4.48, 5.252], [3.106, 1.797, 5.261], [-1.552, 4.48, 5.253], [-0.0, 1.798, 5.26], [1.553, 4.48, 7.172], [-1.551, 4.479, 7.176], [-0.0, 1.801, 7.189], [3.108, 1.799, 7.19], [3.106, 5.38, 7.699], [0.002, 5.38, 7.707], [1.554, 2.694, 7.744], [4.659, 2.694, 7.75], [3.104, 5.378, 9.622], [0.002, 5.378, 9.64], [1.554, 2.697, 9.689], [-1.554, 2.697, 9.711], [0.007, 1.786, 10.242], [-1.554, 4.5, 10.243], [1.555, 4.49, 10.251], [3.097, 1.786, 10.256], [0.005, 0.008, 12.22], [3.11, 0.003, 12.29], [-0.091, 2.711, 13.13], [3.208, 2.67, 13.134], [1.607, 5.149, 14.493], [1.506, 0.185, 14.486], [1.545, 2.665, 15.52], [-0.671, 3.795, 16.692], [3.751, 1.538, 16.712], [2.219, 4.162, 17.836], [0.827, 1.112, 17.827], [-0.01, 5.354, 18.918], [3.214, 2.493, 20.113], [-0.166, 2.855, 20.081], [1.325, 0.135, 21.065], [1.512, 5.194, 21.342]]}, "structure_relaxed_in_r2scan": {"lattice_angstrom": [[6.212, 0.0, 0.0], [-3.106, 5.38, 0.0], [-0.048, 1.922, 36.537]], "species": ["Pd", "Pd", "Sn", "Sn", "Sn", "N", "N", "N", "N", "Al", "Al", "Al", "Al", "N", "N", "N", "N", "Al", "Al", "Al", "Al", "N", "N", "N", "N", "Al", "Al", "Al", "Al", "N", "N", "N", "N", "Al", "Al", "Al", "Al", "N", "N", "N", "N", "Al", "Al", "Al", "Al", "N", "N", "N", "N", "Al", "Al", "Al", "Al", "N", "N", "N", "N", "Al", "Al", "Al", "Al", "N", "N", "N", "N", "Al", "Al", "Al", "Al", "N", "N", "N", "N", "Al", "Al", "Al", "Al", "Pd", "Pd", "Sn", "Sn", "Sn", "Sn", "Pd", "Sn", "Sn", "Sn", "Sn", "Pd", "Sn", "Sn", "Sn", "Sn"], "cartesian_positions_angstrom": [[1.515, 0.699, -14.341], [1.411, 2.977, -12.458], [-1.454, 2.622, -12.426], [3.187, -0.01, -12.414], [3.033, 5.224, -12.388], [1.548, 2.696, -10.208], [3.099, 0.011, -10.232], [3.112, 5.37, -10.223], [-1.546, 2.677, -10.209], [3.084, 1.812, -9.671], [0.024, 1.799, -9.665], [1.547, 4.462, -9.658], [-1.547, 4.472, -9.649], [3.106, 1.792, -7.755], [0.0, 1.787, -7.752], [-1.551, 4.482, -7.754], [1.55, 4.489, -7.752], [4.66, 2.684, -7.175], [1.552, 2.69, -7.178], [6.211, -0.0, -7.168], [3.106, 0.005, -7.167], [0.0, -0.001, -5.266], [-1.553, 2.689, -5.269], [3.105, 0.0, -5.266], [1.553, 2.69, -5.27], [1.553, 4.482, -4.684], [3.105, 1.794, -4.685], [-1.553, 4.482, -4.683], [0.001, 1.793, -4.685], [1.553, 4.483, -2.781], [3.106, 1.793, -2.781], [-1.553, 4.483, -2.781], [0.0, 1.793, -2.781], [0.0, 0.0, -2.193], [-1.553, 2.69, -2.193], [3.106, 0.0, -2.193], [1.553, 2.69, -2.193], [0.0, 0.0, -0.294], [-1.553, 2.69, -0.294], [3.106, 0.0, -0.294], [1.553, 2.69, -0.294], [1.553, 4.483, 0.294], [3.106, 1.793, 0.294], [-1.553, 4.483, 0.294], [0.0, 1.793, 0.294], [1.553, 4.483, 2.193], [3.106, 1.793, 2.193], [-1.553, 4.483, 2.193], [0.0, 1.793, 2.193], [0.0, 0.0, 2.781], [-1.553, 2.69, 2.781], [3.106, 0.0, 2.781], [1.553, 2.69, 2.781], [0.0, 0.002, 4.688], [-1.553, 2.688, 4.681], [3.106, 0.003, 4.687], [1.554, 2.688, 4.681], [1.553, 4.479, 5.263], [3.107, 1.798, 5.273], [-1.552, 4.479, 5.263], [0.0, 1.799, 5.271], [1.553, 4.475, 7.162], [-1.551, 4.475, 7.163], [0.0, 1.804, 7.179], [3.108, 1.801, 7.183], [3.106, 5.379, 7.721], [0.001, 5.377, 7.73], [1.554, 2.692, 7.784], [4.66, 2.693, 7.786], [3.106, 5.38, 9.602], [0.001, 5.376, 9.622], [1.554, 2.691, 9.713], [-1.552, 2.694, 9.722], [0.004, 1.77, 10.289], [-1.558, 4.51, 10.286], [1.559, 4.502, 10.298], [3.104, 1.772, 10.294], [-0.007, -0.041, 12.322], [3.135, -0.026, 12.377], [-0.087, 2.681, 13.175], [3.203, 2.678, 13.17], [1.594, 5.201, 14.602], [1.532, 0.203, 14.549], [1.548, 2.691, 15.552], [-0.669, 3.812, 16.73], [3.746, 1.569, 16.795], [2.214, 4.163, 17.886], [0.814, 1.12, 17.852], [-0.03, 5.359, 18.917], [3.214, 2.438, 20.159], [-0.172, 2.882, 20.079], [1.303, 0.07, 21.114], [1.467, 5.199, 21.412]]}}], "notes_on_the_results": {"notes": ["the search could add or remove atoms at the chemical potentials given, as if from a reservoir, and the interface energy includes what that gained; had the two crystals been their only source, with pure elements left over, the same cells would give 1.94 J/m², or less if those elements reacted in turn"]}, "run_times": ["structure search with the learned potential PET-MAD (93 atoms): 466 s on 16 vCPUs (AMD EPYC).", "r²SCAN relaxation in our DFT code (93 atoms): 183 s on 16 vCPUs (AMD EPYC).", "r²SCAN single point in our DFT code (93 atoms): 287 s on 16 vCPUs (AMD EPYC)."]}